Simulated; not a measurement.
{"material": "amorphous Ga₂O₃ on GaSb", "family": "amorphous insulators on silicon, germanium and other cubic channels", "design": {"channel": "GaSb", "host": "Ga", "guest": null, "share": 0.3, "nitrogen": 0}, "what": "one periodic stack of amorphous Ga₂O₃ and GaSb(001), with two interfaces", "formula": "Ga122O123Sb40", "method": "A stack is periodic, with two abrupt interfaces on GaSb(001), and has no native oxide, interlayer, hydrogen or fixed charge. Both of the channel's faces end in Ga. The insulator has just enough extra anions to take the electrons of the faces' cut bonds. The insulator was melted and quenched between the faces by the learned potential PET-MAD, with every mass set to 25 u, under restraints that keep the channel whole, its back bonds free of anions, the anions apart and the film unpolarised. Then r²SCAN relaxed it for up to about eight steps at one k-point, with the channel's inner planes held, and lined up the two sides by the potentials at their atoms. The insulator's edges are medians over 6 cells of the glass alone, which PET-MAD quenched and r²SCAN relaxed. They are from PBE0 with 1/ε∞ of exact exchange, in one snapshot of PET-MAD's zero-point and 300 K vibrations. The channel's edges are HSE06's at r²SCAN's lattice, with the valence edge raised as spin–orbit coupling raises r²SCAN's. The code is our DFT code, but for the channel's lattice and spin–orbit shift and the glass's ε∞, which are VASP's.", "check_against_measurements": {"summary": "This method failed its check, against internal photoemission from one group on 12 channels and photoemission from seven groups on silicon. Between channels, a change in the insulator's conduction edge over the channel's valence edge was 0.68 eV off (root mean square), where 0.5 was allowed and predicting no change gives 0.70. A change of insulator was 0.69 eV off for electrons, against 0.64, and 0.87 for holes, against 0.92. Without silica, both were about twice as far off as predicting no change. Against internal photoemission, the conduction edges of insulators other than silica lay 0.5 eV too low on silicon, on average, and 0.5 eV too high on germanium. Barriers for holes were 0.7 eV too high on average, and Al₂O₃'s and HfO₂'s on silicon 0.9 to 2.3 eV too high. Nine of the alloy channels weren't compared, SiGe among them. The channel's gap, which the barrier for electrons subtracts, is unchecked, as are the density, the permittivity and the bonds.", "properties": {}}, "caveats": ["The potential feels no long-range field, and it sets where the ions near the interface end up, and so the interface's dipole. Melting eight pairs again in r²SCAN moved their mean barriers by up to 0.7 eV, and the standard errors leave that out.", "A stack has a gap if r²SCAN gives it over 0.3 eV at its one k-point. The others are averaged in, and the mean is unsound if they are the majority.", "By our own rule, a cell is partly crystallised if its cations' strongest Bragg peak is over half a perfect crystal's. Glassy ones have 0.15 to 0.4 of it, and some lie between.", "The hybrid's gaps of these glasses can miss those of real films by about 2 eV either way. Silica's is 9.9 eV against a measured 8.9 (Afanas'ev and Stesmans, 2000)."], "this_stack": {"electron_barrier_ev": -0.115, "hole_barrier_ev": 4.284, "r2scan_gap_at_one_k_point_ev": 0.46}, "mean_of_all_stacks": {"electron_barrier_ev": -0.024, "hole_barrier_ev": 4.194, "percent_with_a_gap": 70.0}, "partly_crystallised": false, "strongest_bragg_peak_of_the_cations": 0.234, "mean_atom_of_the_channel_faces": {"bonds_to_insulator_anions": 2.0, "bonds_to_insulator_cations": 0.25, "bonds_along_the_face": 0.0, "share_with_under_four_bonds": 0.0}, "largest_force_left_ev_angstrom": 0.092, "quench_ps": 14.7, "structure_from_learned_potential": {"lattice_angstrom": [[12.272, 0.0, 0.0], [0.0, 12.272, 0.0], [0.0, 0.0, 34.628]], "sites_fractional": [["Ga", 0.0502, 0.0205, 0.446], ["Ga", 0.2414, 0.2393, 0.4386], ["Ga", 0.0261, 0.5425, 0.4401], ["Ga", 0.245, 0.7305, 0.4465], ["Ga", 0.543, 0.024, 0.4417], ["Ga", 0.7374, 0.2457, 0.4501], ["Ga", 0.5407, 0.5478, 0.4466], ["Ga", 0.741, 0.7519, 0.4421], ["Sb", 0.1193, 0.3786, 0.3988], ["Sb", 0.3907, 0.1315, 0.399], ["Sb", 0.1375, 0.8713, 0.4003], ["Sb", 0.3802, 0.6217, 0.4007], ["Sb", 0.6332, 0.3845, 0.4025], ["Sb", 0.8838, 0.1255, 0.4047], ["Sb", 0.6274, 0.8765, 0.3959], ["Sb", 0.8755, 0.6354, 0.3972], ["Ga", 0.9959, 0.2487, 0.3557], ["Ga", 0.2582, 0.0041, 0.3562], ["Ga", 0.0047, 0.7567, 0.3545], ["Ga", 0.2519, 0.4977, 0.3555], ["Ga", 0.5079, 0.2593, 0.3551], ["Ga", 0.7603, 0.0049, 0.3563], ["Ga", 0.4976, 0.7501, 0.3547], ["Ga", 0.7552, 0.502, 0.3548], ["Sb", 0.125, 0.125, 0.3101], ["Sb", 0.375, 0.375, 0.3101], ["Sb", 0.125, 0.625, 0.3101], ["Sb", 0.375, 0.875, 0.3101], ["Sb", 0.625, 0.125, 0.3101], ["Sb", 0.875, 0.375, 0.3101], ["Sb", 0.625, 0.625, 0.3101], ["Sb", 0.875, 0.875, 0.3101], ["Ga", 0.0, 0.0, 0.2658], ["Ga", 0.25, 0.25, 0.2658], ["Ga", 0.0, 0.5, 0.2658], ["Ga", 0.25, 0.75, 0.2658], ["Ga", 0.5, 0.0, 0.2658], ["Ga", 0.75, 0.25, 0.2658], ["Ga", 0.5, 0.5, 0.2658], ["Ga", 0.75, 0.75, 0.2658], ["Sb", 0.125, 0.375, 0.2215], ["Sb", 0.375, 0.125, 0.2215], ["Sb", 0.125, 0.875, 0.2215], ["Sb", 0.375, 0.625, 0.2215], ["Sb", 0.625, 0.375, 0.2215], ["Sb", 0.875, 0.125, 0.2215], ["Sb", 0.625, 0.875, 0.2215], ["Sb", 0.875, 0.625, 0.2215], ["Ga", 0.0, 0.25, 0.1772], ["Ga", 0.25, 0.0, 0.1772], ["Ga", 0.0, 0.75, 0.1772], ["Ga", 0.25, 0.5, 0.1772], ["Ga", 0.5, 0.25, 0.1772], ["Ga", 0.75, 0.0, 0.1772], ["Ga", 0.5, 0.75, 0.1772], ["Ga", 0.75, 0.5, 0.1772], ["Sb", 0.125, 0.125, 0.1329], ["Sb", 0.375, 0.375, 0.1329], ["Sb", 0.125, 0.625, 0.1329], ["Sb", 0.375, 0.875, 0.1329], ["Sb", 0.625, 0.125, 0.1329], ["Sb", 0.875, 0.375, 0.1329], ["Sb", 0.625, 0.625, 0.1329], ["Sb", 0.875, 0.875, 0.1329], ["Ga", 0.0028, 0.0011, 0.0873], ["Ga", 0.2491, 0.2492, 0.0843], ["Ga", 0.0072, 0.494, 0.0882], ["Ga", 0.2521, 0.7477, 0.0878], ["Ga", 0.5001, 0.0017, 0.0843], ["Ga", 0.7492, 0.249, 0.0894], ["Ga", 0.4971, 0.5062, 0.0887], ["Ga", 0.7484, 0.7491, 0.0876], ["Sb", 0.1296, 0.3828, 0.0366], ["Sb", 0.3697, 0.1237, 0.0375], ["Sb", 0.1309, 0.8753, 0.044], ["Sb", 0.3813, 0.6324, 0.0418], ["Sb", 0.6237, 0.3779, 0.0478], ["Sb", 0.8787, 0.1337, 0.0448], ["Sb", 0.6335, 0.8774, 0.0411], ["Sb", 0.8771, 0.6177, 0.0484], ["Ga", 0.9608, 0.2897, 0.9978], ["Ga", 0.2606, 0.9701, 0.9912], ["Ga", 0.999, 0.7444, 0.006], ["Ga", 0.2925, 0.4831, 0.9939], ["Ga", 0.4932, 0.2711, 0.0011], ["Ga", 0.7533, 0.0148, 0.9988], ["Ga", 0.4762, 0.7951, 0.997], ["Ga", 0.7636, 0.4859, 0.0044], ["Ga", 0.4157, 0.7117, 0.585], ["Ga", 0.5916, 0.3975, 0.5202], ["Ga", 0.333, 0.2545, 0.7911], ["O", 0.8502, 0.3808, 0.9765], ["O", 0.2679, 0.177, 0.5396], ["Ga", 0.3943, 0.6467, 0.9269], ["O", 0.2461, 0.3457, 0.8256], ["O", 0.0194, 0.0742, 0.8982], ["O", 0.3935, 0.1564, 0.6928], ["O", 0.8866, 0.5378, 0.7455], ["Ga", 0.8581, 0.8435, 0.9441], ["O", 0.1441, 0.6642, 0.8805], ["O", 0.9366, 0.358, 0.5455], ["O", 0.4265, 0.9499, 0.7598], ["O", 0.8814, 0.9084, 0.5589], ["O", 0.646, 0.1079, 0.9833], ["Ga", 0.2204, 0.7307, 0.6375], ["O", 0.8164, 0.8266, 0.4775], ["Ga", 0.1064, 0.3246, 0.7206], ["O", 0.5985, 0.1045, 0.8929], ["O", 0.5672, 0.1105, 0.5583], ["Ga", 0.933, 0.218, 0.5239], ["O", 0.3775, 0.1844, 0.8358], ["O", 0.7668, 0.483, 0.8175], ["O", 0.7337, 0.7122, 0.5484], ["Ga", 0.5498, 0.639, 0.7526], ["Ga", 0.7683, 0.2444, 0.8611], ["O", 0.3393, 0.7737, 0.4835], ["O", 0.5586, 0.6261, 0.5674], ["O", 0.029, 0.5171, 0.8276], ["Ga", 0.8691, 0.4153, 0.7135], ["Ga", 0.3868, 0.898, 0.5042], ["O", 0.1852, 0.5899, 0.6374], ["O", 0.2702, 0.7724, 0.7496], ["O", 0.276, 0.3374, 0.476], ["Ga", 0.7616, 0.5647, 0.7733], ["Ga", 0.1013, 0.1019, 0.7654], ["Ga", 0.6386, 0.4267, 0.842], ["Ga", 0.343, 0.0632, 0.7364], ["O", 0.6501, 0.9119, 0.7571], ["O", 0.8819, 0.8317, 0.9948], ["O", 0.7501, 0.7555, 0.9234], ["O", 0.9546, 0.5955, 0.6655], ["Ga", 0.8915, 0.472, 0.8488], ["O", 0.5749, 0.7165, 0.7057], ["O", 0.2613, 0.9891, 0.6997], ["Ga", 0.6517, 0.7398, 0.5968], ["Ga", 0.7426, 0.9794, 0.7208], ["Ga", 0.0294, 0.9071, 0.5453], ["O", 0.5201, 0.0212, 0.629], ["O", 0.6427, 0.5224, 0.7403], ["Ga", 0.6232, 0.4551, 0.6919], ["O", 0.0912, 0.7401, 0.8061], ["O", 0.971, 0.1413, 0.7905], ["Ga", 0.6468, 0.1325, 0.513], ["Ga", 0.9533, 0.4063, 0.5951], ["O", 0.9167, 0.4867, 0.8994], ["O", 0.7227, 0.481, 0.52], ["O", 0.0143, 0.0571, 0.6496], ["O", 0.7682, 0.4568, 0.6755], ["O", 0.0864, 0.429, 0.6165], ["Ga", 0.2541, 0.8422, 0.7033], ["O", 0.7167, 0.1123, 0.7658], ["Ga", 0.1516, 0.8808, 0.8159], ["Ga", 0.5382, 0.9669, 0.5782], ["Ga", 0.1624, 0.6584, 0.935], ["O", 0.9713, 0.1158, 0.5662], ["O", 0.9976, 0.7606, 0.5297], ["Ga", 0.1616, 0.6734, 0.765], ["O", 0.6358, 0.6471, 0.8741], ["O", 0.8472, 0.5064, 0.5944], ["O", 0.3652, 0.5644, 0.5928], ["O", 0.7912, 0.2073, 0.9148], ["Ga", 0.3153, 0.4809, 0.735], ["Ga", 0.8432, 0.7918, 0.5265], ["O", 0.1264, 0.6431, 0.4641], ["O", 0.0646, 0.3481, 0.7726], ["O", 0.2739, 0.7684, 0.5891], ["O", 0.426, 0.5733, 0.7207], ["Ga", 0.629, 0.6381, 0.9298], ["O", 0.6236, 0.2737, 0.4962], ["O", 0.6338, 0.2727, 0.8329], ["O", 0.5702, 0.2899, 0.9534], ["O", 0.1731, 0.0134, 0.9473], ["Ga", 0.1253, 0.1516, 0.9291], ["O", 0.2757, 0.5551, 0.9465], ["O", 0.3941, 0.3778, 0.9774], ["O", 0.5573, 0.0442, 0.8263], ["O", 0.1191, 0.9363, 0.5865], ["O", 0.8196, 0.9966, 0.9478], ["Ga", 0.8049, 0.4355, 0.9268], ["Ga", 0.942, 0.6572, 0.7152], ["O", 0.8854, 0.0192, 0.7268], ["O", 0.6414, 0.657, 0.4669], ["O", 0.5033, 0.5334, 0.9224], ["Ga", 0.305, 0.2793, 0.8715], ["O", 0.6652, 0.1033, 0.4604], ["O", 0.5268, 0.5014, 0.8221], ["O", 0.7126, 0.3846, 0.8873], ["O", 0.2456, 0.1577, 0.764], ["Ga", 0.4743, 0.2539, 0.7225], ["O", 0.1801, 0.1048, 0.456], ["Ga", 0.4764, 0.3908, 0.9308], ["O", 0.2936, 0.997, 0.6219], ["O", 0.2273, 0.5377, 0.7762], ["Ga", 0.1427, 0.4412, 0.8062], ["Ga", 0.9484, 0.1129, 0.6941], ["O", 0.8359, 0.2164, 0.6854], ["O", 0.1699, 0.183, 0.622], ["O", 0.5208, 0.5136, 0.4985], ["O", 0.0692, 0.1768, 0.7185], ["O", 0.0596, 0.6556, 0.9703], ["Ga", 0.7611, 0.7356, 0.8707], ["O", 0.1452, 0.8408, 0.6629], ["Ga", 0.8258, 0.5646, 0.6403], ["O", 0.5305, 0.3768, 0.5692], ["O", 0.6067, 0.3102, 0.7098], ["O", 0.2518, 0.3714, 0.5678], ["O", 0.297, 0.832, 0.8246], ["O", 0.1305, 0.9626, 0.7746], ["Ga", 0.9303, 0.2865, 0.7884], ["O", 0.3365, 0.7449, 0.6723], ["Ga", 0.3831, 0.8213, 0.7826], ["Ga", 0.6635, 0.0039, 0.6459], ["O", 0.718, 0.536, 0.9551], ["O", 0.4703, 0.1528, 0.7616], ["O", 0.6595, 0.0872, 0.6936], ["O", 0.4439, 0.3144, 0.8868], ["O", 0.8542, 0.2993, 0.4812], ["O", 0.7327, 0.6831, 0.6388], ["O", 0.8908, 0.3155, 0.8381], ["Ga", 0.9003, 0.1121, 0.9281], ["Ga", 0.5085, 0.6358, 0.8426], ["O", 0.7726, 0.079, 0.618], ["O", 0.1608, 0.8948, 0.8688], ["Ga", 0.5627, 0.0323, 0.7739], ["Ga", 0.7369, 0.8313, 0.7922], ["Ga", 0.0852, 0.5042, 0.6651], ["Ga", 0.1726, 0.0893, 0.511], ["Ga", 0.0647, 0.6325, 0.5146], ["O", 0.5341, 0.5165, 0.6525], ["O", 0.5112, 0.7367, 0.6259], ["O", 0.7913, 0.1299, 0.5306], ["O", 0.8256, 0.3147, 0.7505], ["O", 0.2778, 0.7593, 0.9274], ["Ga", 0.7826, 0.2253, 0.6353], ["O", 0.2623, 0.9629, 0.5253], ["O", 0.792, 0.0952, 0.8441], ["Ga", 0.8351, 0.044, 0.5716], ["Ga", 0.5223, 0.1835, 0.8526], ["O", 0.2118, 0.2515, 0.9093], ["Ga", 0.3934, 0.089, 0.6459], ["Ga", 0.2655, 0.7699, 0.8733], ["O", 0.4776, 0.7086, 0.793], ["Ga", 0.5456, 0.2348, 0.5923], ["O", 0.4994, 0.9832, 0.4901], ["O", 0.6986, 0.8606, 0.8468], ["O", 0.0505, 0.9939, 0.5016], ["Ga", 0.8456, 0.0531, 0.7929], ["Ga", 0.0798, 0.9366, 0.9098], ["O", 0.6899, 0.691, 0.7849], ["O", 0.4065, 0.2108, 0.6121], ["Ga", 0.2066, 0.3141, 0.5203], ["O", 0.8244, 0.7422, 0.72], ["Ga", 0.6733, 0.0073, 0.8574], ["Ga", 0.2078, 0.5076, 0.5898], ["Ga", 0.724, 0.2091, 0.7239], ["O", 0.5144, 0.7209, 0.9515], ["O", 0.9177, 0.2722, 0.6184], ["Ga", 0.6522, 0.1719, 0.9372], ["Ga", 0.0268, 0.6643, 0.8479], ["O", 0.4353, 0.8696, 0.5587], ["Ga", 0.1477, 0.9828, 0.6419], ["O", 0.0812, 0.2252, 0.51], ["O", 0.0877, 0.6564, 0.7208], ["O", 0.3932, 0.6768, 0.8728], ["O", 0.3817, 0.3483, 0.751], ["Ga", 0.0272, 0.1695, 0.6118], ["Ga", 0.2705, 0.9169, 0.576], ["Ga", 0.6448, 0.6146, 0.5199], ["O", 0.9773, 0.8346, 0.9137], ["O", 0.6612, 0.8939, 0.5927], ["O", 0.2057, 0.4262, 0.7021], ["O", 0.8611, 0.9078, 0.7943], ["O", 0.7235, 0.8959, 0.6752], ["O", 0.6497, 0.2761, 0.6256], ["Ga", 0.8608, 0.4337, 0.5084], ["O", 0.9568, 0.538, 0.4898], ["O", 0.1463, 0.5574, 0.5462], ["Ga", 0.712, 0.7519, 0.6869], ["O", 0.8784, 0.6713, 0.8473], ["Ga", 0.466, 0.661, 0.673], ["Ga", 0.2718, 0.2338, 0.5892], ["O", 0.0016, 0.3925, 0.6911], ["O", 0.3846, 0.8998, 0.9811], ["Ga", 0.5023, 0.503, 0.5985], ["O", 0.0018, 0.1996, 0.9567]]}, "structure_after_r2scan": {"lattice_angstrom": [[12.272, 0.0, 0.0], [0.0, 12.272, 0.0], [0.0, 0.0, 34.628]], "sites_fractional": [["Ga", 0.0447, 0.0151, 0.4447], ["Ga", 0.2346, 0.2372, 0.438], ["Ga", 0.0187, 0.5369, 0.4394], ["Ga", 0.2391, 0.7232, 0.4472], ["Ga", 0.5346, 0.0234, 0.4416], ["Ga", 0.7426, 0.2287, 0.4428], ["Ga", 0.5327, 0.5416, 0.4465], ["Ga", 0.7314, 0.7479, 0.4411], ["Sb", 0.1147, 0.376, 0.3986], ["Sb", 0.3856, 0.1306, 0.3996], ["Sb", 0.1357, 0.8668, 0.401], ["Sb", 0.3756, 0.6182, 0.4011], ["Sb", 0.6303, 0.3804, 0.4038], ["Sb", 0.8856, 0.1164, 0.4021], ["Sb", 0.6209, 0.8761, 0.3961], ["Sb", 0.8712, 0.6343, 0.3975], ["Ga", 0.9949, 0.2474, 0.3542], ["Ga", 0.256, 0.0014, 0.3561], ["Ga", 0.0023, 0.7548, 0.3543], ["Ga", 0.2491, 0.4953, 0.3551], ["Ga", 0.5049, 0.2574, 0.3553], ["Ga", 0.7553, 0.9997, 0.3549], ["Ga", 0.4939, 0.7474, 0.3544], ["Ga", 0.7522, 0.4991, 0.355], ["Sb", 0.125, 0.125, 0.3101], ["Sb", 0.375, 0.375, 0.3101], ["Sb", 0.125, 0.625, 0.3101], ["Sb", 0.375, 0.875, 0.3101], ["Sb", 0.625, 0.125, 0.3101], ["Sb", 0.875, 0.375, 0.3101], ["Sb", 0.625, 0.625, 0.3101], ["Sb", 0.875, 0.875, 0.3101], ["Ga", 0.0, 0.0, 0.2658], ["Ga", 0.25, 0.25, 0.2658], ["Ga", 0.0, 0.5, 0.2658], ["Ga", 0.25, 0.75, 0.2658], ["Ga", 0.5, 0.0, 0.2658], ["Ga", 0.75, 0.25, 0.2658], ["Ga", 0.5, 0.5, 0.2658], ["Ga", 0.75, 0.75, 0.2658], ["Sb", 0.125, 0.375, 0.2215], ["Sb", 0.375, 0.125, 0.2215], ["Sb", 0.125, 0.875, 0.2215], ["Sb", 0.375, 0.625, 0.2215], ["Sb", 0.625, 0.375, 0.2215], ["Sb", 0.875, 0.125, 0.2215], ["Sb", 0.625, 0.875, 0.2215], ["Sb", 0.875, 0.625, 0.2215], ["Ga", 0.0, 0.25, 0.1772], ["Ga", 0.25, 0.0, 0.1772], ["Ga", 0.0, 0.75, 0.1772], ["Ga", 0.25, 0.5, 0.1772], ["Ga", 0.5, 0.25, 0.1772], ["Ga", 0.75, 0.0, 0.1772], ["Ga", 0.5, 0.75, 0.1772], ["Ga", 0.75, 0.5, 0.1772], ["Sb", 0.125, 0.125, 0.1329], ["Sb", 0.375, 0.375, 0.1329], ["Sb", 0.125, 0.625, 0.1329], ["Sb", 0.375, 0.875, 0.1329], ["Sb", 0.625, 0.125, 0.1329], ["Sb", 0.875, 0.375, 0.1329], ["Sb", 0.625, 0.625, 0.1329], ["Sb", 0.875, 0.875, 0.1329], ["Ga", 0.0027, 0.0009, 0.0876], ["Ga", 0.2472, 0.2487, 0.0845], ["Ga", 0.0072, 0.4931, 0.0891], ["Ga", 0.2497, 0.7492, 0.088], ["Ga", 0.4984, 0.0015, 0.085], ["Ga", 0.7484, 0.2498, 0.09], ["Ga", 0.4962, 0.5072, 0.0891], ["Ga", 0.7473, 0.7496, 0.0886], ["Sb", 0.1248, 0.3807, 0.0367], ["Sb", 0.3658, 0.1213, 0.0375], ["Sb", 0.125, 0.8721, 0.0435], ["Sb", 0.3766, 0.63, 0.0419], ["Sb", 0.6203, 0.3764, 0.0479], ["Sb", 0.8751, 0.1325, 0.0451], ["Sb", 0.6275, 0.873, 0.0415], ["Sb", 0.8728, 0.6138, 0.0503], ["Ga", 0.9554, 0.2883, 0.9987], ["Ga", 0.2561, 0.9689, 0.9927], ["Ga", 0.9921, 0.7375, 0.0073], ["Ga", 0.2857, 0.4794, 0.9955], ["Ga", 0.4887, 0.2689, 0.0026], ["Ga", 0.7445, 0.0135, 0.0016], ["Ga", 0.4684, 0.7908, 0.998], ["Ga", 0.7594, 0.4854, 0.0057], ["Ga", 0.4007, 0.7073, 0.5846], ["Ga", 0.5697, 0.3953, 0.5209], ["Ga", 0.3194, 0.2466, 0.7907], ["O", 0.8464, 0.3818, 0.977], ["O", 0.2526, 0.1737, 0.5403], ["Ga", 0.3854, 0.6408, 0.928], ["O", 0.2325, 0.3412, 0.8247], ["O", 0.0081, 0.0674, 0.8995], ["O", 0.3747, 0.1468, 0.6929], ["O", 0.8723, 0.5346, 0.7457], ["Ga", 0.847, 0.8393, 0.9465], ["O", 0.1329, 0.6565, 0.8821], ["O", 0.9166, 0.3536, 0.5445], ["O", 0.4105, 0.9465, 0.7623], ["O", 0.8632, 0.9057, 0.5584], ["O", 0.6374, 0.1061, 0.9854], ["Ga", 0.2038, 0.7214, 0.6369], ["O", 0.7944, 0.8286, 0.4782], ["Ga", 0.0889, 0.3169, 0.7202], ["O", 0.5856, 0.1008, 0.8947], ["O", 0.5538, 0.1053, 0.5598], ["Ga", 0.9157, 0.2126, 0.5232], ["O", 0.3645, 0.1817, 0.8361], ["O", 0.7561, 0.4801, 0.8175], ["O", 0.7152, 0.7087, 0.5491], ["Ga", 0.5312, 0.6326, 0.7533], ["Ga", 0.7572, 0.2399, 0.8629], ["O", 0.3285, 0.7697, 0.4857], ["O", 0.541, 0.6226, 0.5684], ["O", 0.0153, 0.5128, 0.8277], ["Ga", 0.8528, 0.4127, 0.7138], ["Ga", 0.3775, 0.8964, 0.5039], ["O", 0.1691, 0.5803, 0.6385], ["O", 0.2554, 0.7664, 0.751], ["O", 0.2635, 0.3348, 0.4764], ["Ga", 0.7465, 0.5624, 0.7734], ["Ga", 0.0847, 0.0944, 0.7655], ["Ga", 0.6304, 0.4246, 0.8438], ["Ga", 0.3254, 0.0546, 0.7368], ["O", 0.6327, 0.9103, 0.7587], ["O", 0.8729, 0.8228, 0.9967], ["O", 0.7378, 0.7556, 0.9244], ["O", 0.9386, 0.5886, 0.6667], ["Ga", 0.8798, 0.4635, 0.8489], ["O", 0.5551, 0.7118, 0.7068], ["O", 0.243, 0.9775, 0.7022], ["Ga", 0.6335, 0.734, 0.5973], ["Ga", 0.7231, 0.9762, 0.7214], ["Ga", 0.01, 0.9015, 0.543], ["O", 0.4989, 0.0142, 0.6295], ["O", 0.6264, 0.5181, 0.7411], ["Ga", 0.6055, 0.4506, 0.6926], ["O", 0.0793, 0.7348, 0.8092], ["O", 0.9533, 0.1357, 0.7897], ["Ga", 0.6282, 0.1341, 0.5124], ["Ga", 0.9303, 0.401, 0.5937], ["O", 0.9104, 0.4881, 0.8987], ["O", 0.7058, 0.4741, 0.5205], ["O", 0.9981, 0.0532, 0.6482], ["O", 0.7505, 0.4539, 0.6765], ["O", 0.064, 0.4245, 0.6148], ["Ga", 0.2308, 0.8317, 0.704], ["O", 0.702, 0.1091, 0.7657], ["Ga", 0.1384, 0.8758, 0.8185], ["Ga", 0.5222, 0.9639, 0.5783], ["Ga", 0.1542, 0.6496, 0.9365], ["O", 0.9531, 0.1112, 0.5662], ["O", 0.9762, 0.7564, 0.5278], ["Ga", 0.1449, 0.671, 0.7671], ["O", 0.6252, 0.645, 0.8748], ["O", 0.8268, 0.5031, 0.5952], ["O", 0.3475, 0.5611, 0.5941], ["O", 0.7805, 0.2001, 0.9154], ["Ga", 0.2963, 0.475, 0.7343], ["Ga", 0.8228, 0.7894, 0.5262], ["O", 0.1174, 0.6363, 0.4647], ["O", 0.0487, 0.3419, 0.7723], ["O", 0.261, 0.766, 0.5904], ["O", 0.4084, 0.5668, 0.7216], ["Ga", 0.619, 0.634, 0.9308], ["O", 0.5764, 0.2665, 0.5004], ["O", 0.6216, 0.2706, 0.8364], ["O", 0.563, 0.287, 0.9539], ["O", 0.1649, 0.011, 0.9484], ["Ga", 0.1143, 0.1472, 0.9295], ["O", 0.2694, 0.5478, 0.9471], ["O", 0.3873, 0.3739, 0.9789], ["O", 0.5428, 0.0454, 0.8275], ["O", 0.1009, 0.9261, 0.5847], ["O", 0.8107, 0.9928, 0.9502], ["Ga", 0.801, 0.4386, 0.9281], ["Ga", 0.9262, 0.6556, 0.7156], ["O", 0.8679, 0.0106, 0.725], ["O", 0.6343, 0.6499, 0.4662], ["O", 0.4957, 0.5274, 0.9223], ["Ga", 0.2911, 0.2762, 0.871], ["O", 0.6558, 0.1056, 0.4601], ["O", 0.5172, 0.4968, 0.824], ["O", 0.711, 0.3856, 0.8879], ["O", 0.2289, 0.1493, 0.7648], ["Ga", 0.4554, 0.247, 0.7212], ["O", 0.1707, 0.103, 0.4564], ["Ga", 0.4663, 0.3858, 0.932], ["O", 0.2693, 0.9949, 0.6214], ["O", 0.2076, 0.5322, 0.775], ["Ga", 0.1271, 0.4352, 0.806], ["Ga", 0.9314, 0.1055, 0.6932], ["O", 0.8187, 0.2092, 0.6852], ["O", 0.1501, 0.1893, 0.6216], ["O", 0.5064, 0.5158, 0.4993], ["O", 0.0517, 0.169, 0.7185], ["O", 0.0547, 0.6451, 0.9728], ["Ga", 0.7487, 0.736, 0.8719], ["O", 0.1266, 0.8322, 0.6618], ["Ga", 0.8086, 0.5609, 0.6411], ["O", 0.5133, 0.3762, 0.5715], ["O", 0.5886, 0.3059, 0.7105], ["O", 0.2318, 0.3711, 0.5667], ["O", 0.2844, 0.8276, 0.8261], ["O", 0.1113, 0.9568, 0.7776], ["Ga", 0.914, 0.2808, 0.7878], ["O", 0.3151, 0.7344, 0.6737], ["Ga", 0.3677, 0.8159, 0.7835], ["Ga", 0.6438, 0.9964, 0.6457], ["O", 0.7127, 0.537, 0.9562], ["O", 0.4529, 0.15, 0.7618], ["O", 0.6403, 0.0831, 0.6937], ["O", 0.4301, 0.3068, 0.8884], ["O", 0.8358, 0.2907, 0.481], ["O", 0.714, 0.6778, 0.6396], ["O", 0.8782, 0.3091, 0.838], ["Ga", 0.8906, 0.1071, 0.9302], ["Ga", 0.4974, 0.6315, 0.8438], ["O", 0.7552, 0.0714, 0.6186], ["O", 0.1491, 0.888, 0.8712], ["Ga", 0.5444, 0.0298, 0.7754], ["Ga", 0.7197, 0.8276, 0.7932], ["Ga", 0.0654, 0.4936, 0.6633], ["Ga", 0.1598, 0.0854, 0.5106], ["Ga", 0.0472, 0.6289, 0.5134], ["O", 0.515, 0.5117, 0.6539], ["O", 0.4924, 0.7313, 0.627], ["O", 0.7718, 0.1299, 0.5315], ["O", 0.809, 0.3109, 0.7503], ["O", 0.2673, 0.7531, 0.9288], ["Ga", 0.7633, 0.2178, 0.6352], ["O", 0.2524, 0.9618, 0.5252], ["O", 0.7762, 0.0911, 0.8444], ["Ga", 0.8163, 0.041, 0.5712], ["Ga", 0.5078, 0.1833, 0.8555], ["O", 0.1964, 0.2481, 0.908], ["Ga", 0.3723, 0.084, 0.645], ["Ga", 0.2537, 0.7637, 0.875], ["O", 0.4613, 0.7019, 0.794], ["Ga", 0.5274, 0.2317, 0.5918], ["O", 0.491, 0.9822, 0.4907], ["O", 0.6824, 0.8588, 0.8475], ["O", 0.0385, 0.9897, 0.5009], ["Ga", 0.8283, 0.0486, 0.794], ["Ga", 0.0705, 0.9314, 0.9127], ["O", 0.674, 0.6874, 0.7855], ["O", 0.388, 0.2078, 0.6124], ["Ga", 0.191, 0.3074, 0.5193], ["O", 0.8042, 0.7341, 0.7202], ["Ga", 0.6569, 0.0049, 0.8588], ["Ga", 0.1894, 0.5046, 0.5892], ["Ga", 0.7067, 0.2046, 0.7234], ["O", 0.5045, 0.7154, 0.9522], ["O", 0.8968, 0.2678, 0.618], ["Ga", 0.6426, 0.1668, 0.939], ["Ga", 0.0126, 0.6582, 0.8508], ["O", 0.422, 0.8647, 0.5588], ["Ga", 0.1221, 0.969, 0.6382], ["O", 0.065, 0.2196, 0.5111], ["O", 0.0696, 0.6707, 0.7228], ["O", 0.3819, 0.6714, 0.8739], ["O", 0.3613, 0.3413, 0.7495], ["Ga", 0.0097, 0.1683, 0.6109], ["Ga", 0.2548, 0.9118, 0.5751], ["Ga", 0.6298, 0.6102, 0.5193], ["O", 0.9688, 0.829, 0.9171], ["O", 0.6421, 0.8882, 0.5951], ["O", 0.1863, 0.4202, 0.7016], ["O", 0.8441, 0.9037, 0.7939], ["O", 0.7001, 0.8905, 0.6767], ["O", 0.6298, 0.268, 0.6266], ["Ga", 0.8426, 0.4276, 0.5062], ["O", 0.9451, 0.5289, 0.4892], ["O", 0.1267, 0.5778, 0.551], ["Ga", 0.6915, 0.7467, 0.6874], ["O", 0.866, 0.676, 0.8479], ["Ga", 0.4471, 0.6561, 0.6737], ["Ga", 0.2543, 0.2343, 0.589], ["O", 0.9834, 0.3847, 0.6911], ["O", 0.3787, 0.8966, 0.9819], ["Ga", 0.4843, 0.5006, 0.5997], ["O", 0.9922, 0.1964, 0.9573]]}, "definitions": "The barrier for holes is the channel's valence edge less the insulator's, and that for electrons is the insulator's conduction edge less the channel's. By our own rule, the glass's valence edge passes over one filled level for every 20 anions, which in oxides usually puts it 0.2 to 0.7 eV under the highest, and with nitrogen can put it further. Its conduction edge passes over up to as many empty levels that are spread over fewer than ten atoms.", "run_times": ["r²SCAN and HSE06 on the channel's crystal in our DFT code (8 atoms): 64 s on 16 vCPUs (AMD EPYC).", "melt, quench and vibrations of the glass with PET-MAD, 6 runs (125 atoms): 2,142 to 2,286 s each on 4 vCPUs (AMD EPYC).", "r²SCAN relaxation of the glass in our DFT code, 6 runs (125 atoms): 135 to 645 s each on 16 vCPUs (AMD EPYC, Intel Xeon).", "levels of the glass in our DFT code, once with HSE06 and twice with dielectric-dependent PBE0, 6 runs (125 atoms): 434 to 827 s each on 16 vCPUs (AMD EPYC).", "melt and quench of the insulator on the channel with PET-MAD, 10 runs (285 atoms): 705 to 1,289 s each on 16 vCPUs (AMD EPYC, Intel Xeon).", "r²SCAN relaxation of the stack in our DFT code, 10 runs (285 atoms): 367 to 1,339 s each on 16 vCPUs (AMD EPYC, Intel Xeon)."]}